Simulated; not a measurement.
{"material": "amorphous Zn₆₃Hf₂₈Ga₉ oxide", "family": "amorphous oxide semiconductors", "design": {"base": "Zn", "second": "Hf", "second_percent": 28, "third": "Ga", "third_percent": 9, "fourth": null, "fourth_percent": 0}, "nominal_atomic_percent": {"Ga": 3.87, "Hf": 12.04, "O": 56.99, "Zn": 27.1}, "method": "One cell of this glass, which learned potentials quenched from the melt and DFT then relaxed. One cell's values scatter about the glass's. Springs kept the hot anions from pairing. So fast a quench leaves more disorder than a real glass has, and the composition may really crystallise or unmix. VASP then calculated the cells in r²SCAN+rVV10 at one k-point, without spin. A cell counts as relaxed if no force is over 0.15 eV/Å. A learned potential proposes how the ions follow a strain or a field, and directions in which it slides are pinned. That can leave one cell's modulus a fifth too high. The moduli are Voigt's averages, an upper bound. Neighbours are counted within 1.32 times the cation's usual distance to its three nearest anions, and their means are over the cations. The mean bond length averages each kind of bond's median. The formation energy is from the elements' crystals and molecules, whose runs had their own cutoff and k-meshes, with no correction. The electrons' responses are plain r²SCAN's. The spectrum is of independent electrons on a finer mesh, with the empty bands raised by HSE06's shift. Tauc's line is fitted where α is 30,000 to 200,000 per cm, and no gap is given where it ends well below the cells' lowest transitions. The index is at 633 nm, from ε∞ in a finite field, with that spectrum's dispersion.", "check_against_measurements": {"summary": "Against measurements on dense films and bulk glasses of oxides and oxynitrides, this method's mean error, and its root-mean-square error in a change, were: density 1% low and 5% (45 cases); Young's modulus 18% low and 21% (29 cases); index 1% high and 3% (34 cases); dielectric constant κ 3% low and 37% (76 cases); Tauc gap 13% low and 23% (31 cases, and 1 with no value). Over amorphous materials of all sorts, they were 1% high and 2% for 50 bond lengths, and 1% high and 13% for 53 coordination numbers. No formation energy or thermal conductivity was compared.", "properties": {"density": {"bar": "met", "least_change_taken_as_resolved": "12%"}, "Young's modulus": {"bar": "missed, with an error in a change of 21% (23% among films), against a bar of 11% and 64% for predicting no change", "least_change_taken_as_resolved": "26%"}, "refractive index": {"bar": "missed, with an error in a change of 4.1% among films, against a bar of 3.5% and 19% for predicting no change", "least_change_taken_as_resolved": "7%"}, "dielectric constant κ": {"bar": "missed, with an error in a change of 37% (45% among films), against a bar of 15% and 90% for predicting no change", "least_change_taken_as_resolved": "57%"}, "mean bond length": {"bar": "missed, with an error in a change of 2.7% among films, against a bar of 2% and 22% for predicting no change", "least_change_taken_as_resolved": "4%"}, "mean coordination number": {"bar": "missed, with an error in a change of 13% (15% among films), against a bar of 10% and 69% for predicting no change", "least_change_taken_as_resolved": "17%"}}}, "atoms_in_the_cell": {"Ga": 4, "Hf": 12, "O": 57, "Zn": 27}, "density_g_per_cm3": 6.948, "youngs_modulus_gpa": 111.768, "mean_coordination": 4.674, "mean_bond_length_angstrom": 2.007, "formation_energy_ev_per_atom": -2.358, "bulk_modulus_gpa": 111.836, "shear_modulus_gpa": 41.91, "failures": [], "structure_from_the_learned_potential": {"cubic_cell_side_angstrom": 10.718, "positions_angstrom": {"Ga": [[10.159, 1.837, 0.606], [6.532, 3.066, 4.557], [7.228, 0.533, 9.241], [6.898, 8.129, 4.247]], "Hf": [[6.069, 6.243, 10.621], [9.816, 7.73, 6.084], [7.907, 5.045, 2.817], [0.958, 0.292, 5.704], [9.887, 10.118, 8.552], [5.714, 0.271, 3.597], [7.843, 5.075, 7.112], [6.584, 8.389, 7.603], [0.398, 3.007, 8.558], [2.574, 2.626, 0.906], [1.13, 4.405, 3.113], [7.991, 9.495, 1.148]], "O": [[7.71, 8.899, 5.729], [0.677, 9.107, 9.537], [2.374, 10.632, 7.061], [4.436, 2.129, 0.505], [2.815, 7.028, 9.556], [5.764, 7.761, 9.325], [10.326, 9.721, 6.579], [6.083, 2.02, 2.835], [8.393, 3.408, 3.937], [8.734, 1.125, 1.537], [6.142, 10.389, 8.009], [10.664, 1.022, 9.719], [4.587, 3.209, 4.917], [7.712, 5.586, 9.116], [8.512, 10.019, 9.994], [8.554, 0.75, 7.834], [6.838, 1.185, 5.187], [2.143, 2.407, 9.627], [2.921, 3.336, 2.814], [3.501, 10.29, 9.67], [10.103, 5.437, 2.378], [4.516, 8.432, 7.027], [9.859, 8.985, 1.65], [9.422, 3.758, 7.533], [2.086, 9.377, 4.532], [7.072, 9.61, 3.038], [1.901, 0.728, 1.231], [8.944, 5.983, 5.815], [0.259, 2.749, 2.044], [1.453, 4.646, 8.27], [4.256, 10.139, 2.366], [1.69, 1.209, 4.104], [9.804, 1.153, 4.963], [10.555, 6.734, 10.327], [9.949, 3.475, 10.33], [7.017, 2.316, 9.873], [7.915, 6.968, 3.313], [6.444, 6.577, 6.721], [0.728, 7.01, 6.939], [8.72, 8.225, 8.084], [6.659, 3.709, 6.381], [0.665, 4.15, 5.008], [1.873, 4.698, 0.908], [4.418, 0.338, 5.103], [0.698, 1.889, 6.968], [6.413, 0.002, 0.368], [3.539, 5.41, 6.659], [2.172, 8.007, 1.807], [4.883, 4.859, 9.662], [7.586, 7.63, 0.545], [4.727, 6.697, 1.295], [4.58, 2.238, 7.847], [5.075, 7.85, 4.264], [6.126, 4.804, 3.639], [7.289, 4.762, 0.949], [2.517, 5.836, 3.68], [10.634, 7.749, 4.319]], "Zn": [[9.982, 3.002, 5.784], [1.031, 7.161, 8.793], [4.685, 3.85, 6.732], [9.736, 7.395, 2.713], [0.64, 8.302, 0.645], [4.201, 4.758, 3.597], [1.507, 5.287, 6.356], [5.117, 2.956, 9.586], [3.893, 8.54, 8.938], [2.288, 10.463, 2.87], [1.769, 7.626, 3.782], [2.846, 6.399, 0.732], [9.431, 1.848, 3.239], [8.365, 0.226, 5.945], [8.097, 3.912, 10.014], [3.492, 9.513, 5.869], [3.091, 1.1, 8.353], [3.269, 5.322, 8.675], [5.538, 0.984, 6.681], [4.226, 8.139, 2.474], [4.638, 6.777, 5.888], [6.757, 1.88, 1.078], [3.249, 2.07, 4.435], [10.717, 5.058, 0.465], [1.664, 10.62, 10.235], [8.787, 7.189, 9.751], [4.489, 0.075, 0.499]]}}, "structure_relaxed_by_dft": {"cubic_cell_side_angstrom": 10.681, "positions_angstrom": {"Ga": [[10.347, 1.654, 0.639], [6.512, 3.053, 4.559], [7.235, 0.542, 9.203], [6.84, 8.101, 4.23]], "Hf": [[6.084, 6.207, 10.627], [9.763, 7.679, 6.034], [7.943, 5.03, 2.866], [0.934, 0.298, 5.638], [9.858, 10.042, 8.476], [5.651, 0.301, 3.566], [7.793, 5.046, 7.11], [6.555, 8.364, 7.584], [0.37, 2.971, 8.499], [2.518, 2.669, 0.886], [1.139, 4.424, 3.12], [7.99, 9.488, 1.156]], "O": [[7.668, 8.861, 5.712], [0.649, 9.009, 9.469], [2.295, 10.578, 7.076], [4.357, 2.109, 0.522], [2.8, 7.005, 9.553], [5.771, 7.719, 9.32], [10.268, 9.678, 6.498], [6.11, 2.042, 2.813], [8.419, 3.392, 4.0], [8.805, 1.061, 1.519], [6.106, 10.35, 8.002], [10.674, 0.981, 9.547], [4.554, 3.199, 4.905], [7.693, 5.549, 9.119], [8.501, 9.966, 9.948], [8.53, 0.744, 7.779], [6.79, 1.167, 5.153], [2.143, 2.449, 9.565], [2.932, 3.333, 2.797], [3.508, 10.255, 9.632], [10.079, 5.431, 2.387], [4.497, 8.409, 7.013], [9.868, 9.01, 1.649], [9.376, 3.748, 7.512], [2.047, 9.365, 4.526], [6.995, 9.59, 3.014], [1.543, 0.789, 1.118], [8.88, 5.926, 5.767], [0.269, 2.827, 2.078], [1.388, 4.684, 8.305], [4.156, 10.184, 2.339], [1.643, 1.193, 4.0], [9.764, 1.136, 4.933], [10.512, 6.665, 10.34], [9.975, 3.345, 10.323], [7.013, 2.318, 9.857], [7.88, 6.963, 3.292], [6.401, 6.542, 6.71], [0.719, 6.999, 6.899], [8.685, 8.16, 8.037], [6.63, 3.659, 6.397], [0.681, 4.161, 5.003], [1.894, 4.704, 0.896], [4.373, 0.359, 5.093], [0.753, 1.949, 6.857], [6.428, 0.025, 0.395], [3.509, 5.39, 6.681], [2.172, 8.078, 1.822], [4.875, 4.841, 9.67], [7.585, 7.608, 0.574], [4.729, 6.691, 1.329], [4.574, 2.237, 7.842], [5.012, 7.844, 4.261], [6.139, 4.797, 3.664], [7.318, 4.726, 0.998], [2.552, 5.852, 3.632], [10.583, 7.71, 4.277]], "Zn": [[9.897, 3.029, 5.715], [1.004, 7.026, 8.772], [4.653, 3.84, 6.72], [9.691, 7.392, 2.657], [0.645, 8.259, 0.619], [4.223, 4.744, 3.546], [1.5, 5.261, 6.371], [5.121, 2.935, 9.592], [3.887, 8.486, 8.921], [2.171, 10.397, 2.763], [1.767, 7.606, 3.817], [2.853, 6.412, 0.767], [9.462, 1.858, 3.205], [8.321, 0.21, 5.893], [8.15, 3.879, 10.008], [3.455, 9.495, 5.875], [3.056, 1.137, 8.291], [3.241, 5.27, 8.709], [5.52, 0.984, 6.668], [4.185, 8.159, 2.481], [4.591, 6.749, 5.88], [6.869, 1.894, 1.098], [3.205, 2.058, 4.404], [10.662, 4.965, 0.469], [1.674, 10.533, 10.084], [8.77, 7.159, 9.731], [4.518, 0.097, 0.467]]}}, "run_times": ["melt and quench on the learned potential PET-MAD-S 1.6 (with VASP's single points, to correct its pressure), 6 runs (100 atoms): 2,419 to 3,456 s each on 16 vCPUs (AMD EPYC).", "r²SCAN+rVV10 relaxation in VASP, 6 runs (100 atoms): 616 to 1,763 s each on 16 vCPUs (AMD EPYC, Intel Xeon).", "r²SCAN response to a field in VASP, 4 runs (100 atoms): 1,325 to 2,219 s each on 16 vCPUs (AMD EPYC, Intel Xeon).", "r²SCAN+rVV10 force constants in VASP, 4 runs (100 atoms): 1,060 to 1,838 s each on 16 vCPUs (AMD EPYC, Intel Xeon).", "r²SCAN+rVV10 elastic constants in VASP, 6 runs (100 atoms): 1,846 to 2,627 s each on 16 vCPUs (AMD EPYC, Intel Xeon).", "HSE06 levels in VASP, 4 runs (100 atoms): 265 to 384 s each on 16 vCPUs (AMD EPYC, Intel Xeon).", "r²SCAN optical spectrum in VASP, 4 runs (100 atoms): 1,274 to 1,838 s each on 16 vCPUs (AMD EPYC, Intel Xeon)."]}